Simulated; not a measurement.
{"guest": "Pt", "face": "NbSi₂(10-12)", "about": "Pt in place of Nb, from the face inwards. That bears on whether it gathers at the face of a growing film of NbSi2, or is buried in it. The face was cut from the crystal with a = 4.81, c = 6.61 Å, with Si outermost.", "method": "Plane-wave PAW DFT in VASP 6.6.1, with its usual datasets at 450 eV. rev-vdW-DF2 made the structures, from the proposals of the learned potential PET-MAD. RPBE, BEEF-vdW and r²SCAN+rVV10 are single points on those, with all lengths scaled to each one's own lattice. The face is an ideal one, in a small cell with no other defect, and energies are electronic unless they say otherwise. The slab is Nb24Si52, 10.2 Å thick with its lowest 24 atoms held, in a cell of 1.02 nm² by 23.9 Å. Its k-mesh is 2×2 shifted for structures and 4×3 shifted for energies, which are extrapolated from a Gaussian smearing of 0.2 eV, and have a dipole correction. The slab's runs have no spin, and each state was tested for a magnet from one start in rev-vdW-DF2. As the clean slab relaxed, an atom moved by 0.39 Å from the ideal cut. Against rev-vdW-DF2's, lengths are +0.5% in RPBE, +0.0% in BEEF-vdW, -0.4% in r²SCAN+rVV10. The guest is counted from solid Pt, and the atom that it replaces from solid Nb, which needn't be in equilibrium with this compound.", "search": "One Nb atom was replaced in each of 4 of its planes. At each site, PET-MAD relaxed 32 starts up to 1.5 Å off the site, and DFT the lowest one or two that stayed within 2.4 Å of it and left the other atoms on theirs. Any structure in which whole planes of the film had slid was set aside, even if lower, since these values are for the unfaulted film. The guest may be lower between the atoms, on top of the face, or where a neighbour has filled the site, none of which is sought here, and nor is any barrier.", "known_errors": ["Our check against measurements, mostly quoted ones, had only lone atoms in pure metals, with no halogen and only two on a lattice site. It added the interstitials' zero-point energies. For the deepest H's energy against the enthalpy of solution in the bulk, in 14 cases (H), rev-vdW-DF2 was off by a mean 0.11 eV (24% of their mean size), and by 21% in the changes between them, which met our mark. The first figure is 42% in RPBE, 52% in BEEF-vdW and 23% in r²SCAN+rVV10. For the face's state against the deepest, beside the enthalpy of segregation, in 15 cases (C, S, Si and H), rev-vdW-DF2 was off by a mean 0.29 eV (23% of their mean size), and by 56% in the changes between them, which missed our mark. The first figure is 25% in RPBE, 25% in BEEF-vdW and 30% in r²SCAN+rVV10. Those on a lattice site were off by 0.70 eV (50%) and 0.75 eV (79%), against measurements that we had marked beforehand as weak.", "In random samples, the differences between a case's states and tops moved by a mean 0.01 eV (1% of their mean size) and at most 0.10 eV, in 174 cases, with two more k-points each way in rev-vdW-DF2. Lone atoms' formation energies then moved by a mean 0.01 eV (1% of their mean size) and at most 0.14 eV, in 171 cases. The Bader charges' grid wasn't tested.", "Our DFT code, a second code with its own datasets, differed on the energies between states and tops by a mean 0.02 eV (1% of their mean size) and at most 0.14 eV, in 122 cases, and in r²SCAN+rVV10 by a mean 0.02 eV (1% of their mean size) and at most 0.15 eV, in 122 cases. It didn't repeat the formation energies.", "On lattice sites, a larger slab moved those differences in rev-vdW-DF2 by a mean 0.11 eV (13% of their mean size) and at most 0.53 eV, in 18 cases, and the formation energies by a mean 0.09 eV (5% of their mean size) and at most 0.59 eV, in 20 cases.", "Between the atoms, a larger slab moved those differences in rev-vdW-DF2 by a mean 0.08 eV (4% of their mean size) and at most 0.37 eV, in 9 cases, and the formation energies by a mean 0.05 eV (4% of their mean size) and at most 0.20 eV, in 9 cases.", "With three times the starts, on the same potential, 1 of 119 states and 1 of 15 tops were new or over 0.05 eV lower."], "sites": [{"site_under_the_outermost_atoms_Å": 0.7, "the_guest_lies": "in the site", "formation_energy_eV": {"rev-vdW-DF2": 0.0, "RPBE": -0.05, "BEEF-vdW": -0.02, "r²SCAN+rVV10": 0.0, "range": "0.05 eV, of values near zero", "signs": "too near zero to tell"}, "energy_over_that_at_4.1_Å_eV": {"rev-vdW-DF2": -1.49, "RPBE": -1.5, "BEEF-vdW": -1.57, "r²SCAN+rVV10": -1.64, "range": "0.15 eV, 10% of their mean size", "signs": "agree"}, "in_rev-vdW-DF2": {"move_off_the_site_Å": 0.27, "height_over_the_clean_face's_outermost_atoms_Å": -1.02, "nearest_neighbours_Å": {"Si": [2.43, 2.49, 2.64, 2.68, 2.69, 2.72, 2.78, 2.83]}, "bader_charge_e": -1.2, "largest_move_of_a_film_atom_Å": 0.74, "it_and_its_neighbours_Å": "Pt 0.00 0.00 -1.02; Si -1.25 -0.74 -2.96; Si 1.21 -1.98 -1.93; Si -0.13 2.20 -2.48; Si -2.32 -0.88 -0.02; Si 2.35 -0.86 -0.02; Si 0.92 2.44 -0.28; Si -2.47 1.20 -1.47; Si 2.55 1.13 -1.53"}}, {"site_under_the_outermost_atoms_Å": 1.2, "the_guest_lies": "in the site", "formation_energy_eV": {"rev-vdW-DF2": 0.16, "RPBE": 0.14, "BEEF-vdW": 0.2, "r²SCAN+rVV10": 0.26, "range": "0.12 eV, 63% of their mean size", "signs": "agree"}, "energy_over_that_at_4.1_Å_eV": {"rev-vdW-DF2": -1.33, "RPBE": -1.3, "BEEF-vdW": -1.36, "r²SCAN+rVV10": -1.39, "range": "0.09 eV, 7% of their mean size", "signs": "agree"}, "in_rev-vdW-DF2": {"move_off_the_site_Å": 0.3, "height_over_the_clean_face's_outermost_atoms_Å": -1.45, "nearest_neighbours_Å": {"Si": [2.49, 2.49, 2.57, 2.6, 2.67, 2.71, 2.72], "Nb": [2.99]}, "bader_charge_e": -1.24, "largest_move_of_a_film_atom_Å": 0.58, "it_and_its_neighbours_Å": "Pt 0.00 0.00 -1.45; Si 1.44 -0.96 -3.23; Si -1.11 -2.01 -2.41; Si -2.30 1.01 -2.00; Si -2.16 -0.98 -0.40; Si 0.12 2.21 -2.94; Si -1.02 2.03 0.03; Si 2.53 0.91 -1.86; Nb -1.12 0.20 -4.22"}}, {"site_under_the_outermost_atoms_Å": 3.3, "the_guest_lies": "in the site", "formation_energy_eV": {"rev-vdW-DF2": 1.1, "RPBE": 1.06, "BEEF-vdW": 1.17, "r²SCAN+rVV10": 1.22, "range": "0.16 eV, 14% of their mean size", "signs": "agree"}, "energy_over_that_at_4.1_Å_eV": {"rev-vdW-DF2": -0.38, "RPBE": -0.38, "BEEF-vdW": -0.38, "r²SCAN+rVV10": -0.43, "range": "0.05 eV, 13% of their mean size", "signs": "agree"}, "in_rev-vdW-DF2": {"move_off_the_site_Å": 0.21, "height_over_the_clean_face's_outermost_atoms_Å": -3.48, "nearest_neighbours_Å": {"Si": [2.51, 2.59, 2.59, 2.62, 2.65, 2.7, 2.85, 2.9]}, "bader_charge_e": -1.16, "largest_move_of_a_film_atom_Å": 0.28, "it_and_its_neighbours_Å": "Pt 0.00 0.00 -3.48; Si -1.17 -0.85 -5.53; Si 1.18 -2.05 -4.53; Si 0.09 0.18 -0.90; Si 0.00 2.12 -5.03; Si -0.01 2.36 -2.28; Si -2.39 1.06 -4.14; Si 2.55 1.08 -4.16; Si 2.40 -1.20 -2.37"}}, {"site_under_the_outermost_atoms_Å": 4.1, "the_guest_lies": "in the site", "formation_energy_eV": {"rev-vdW-DF2": 1.48, "RPBE": 1.44, "BEEF-vdW": 1.55, "r²SCAN+rVV10": 1.65, "range": "0.21 eV, 14% of their mean size", "signs": "agree"}, "in_rev-vdW-DF2": {"move_off_the_site_Å": 0.1, "height_over_the_clean_face's_outermost_atoms_Å": -4.2, "nearest_neighbours_Å": {"Si": [2.63, 2.63, 2.65, 2.66, 2.74, 2.77, 2.83, 2.84, 3.05, 3.13]}, "bader_charge_e": -1.04, "largest_move_of_a_film_atom_Å": 0.22, "it_and_its_neighbours_Å": "Pt 0.00 0.00 -4.20; Si 1.20 1.94 -2.91; Si 0.12 -0.35 -6.81; Si -0.04 -2.54 -4.96; Si -1.15 0.70 -1.91; Si 0.06 2.15 -5.90; Si 2.43 1.03 -5.03; Si -2.39 -1.20 -3.27; Si -2.49 1.08 -5.03; Si 2.61 -1.23 -3.21; Si 0.05 -2.38 -2.17"}}], "run_times": ["rev-vdW-DF2 single points on a crystal at several volumes in VASP, 3 runs (1 to 9 atoms): 353 to 774 s each on 16 vCPUs (AMD EPYC, Intel Xeon).", "RPBE single points on a crystal at several volumes in VASP, 3 runs (1 to 9 atoms): 21 to 153 s each on 16 vCPUs (AMD EPYC, Intel Xeon).", "BEEF-vdW single points on a crystal at several volumes in VASP, 3 runs (1 to 9 atoms): 380 to 795 s each on 16 vCPUs (AMD EPYC).", "r²SCAN+rVV10 single points on a crystal at several volumes in VASP, 3 runs (1 to 9 atoms): 96 to 637 s each on 16 vCPUs (AMD EPYC).", "a search with the learned potential PET-MAD, 5 runs (76 atoms): 61 to 90 s each on 16 vCPUs (AMD EPYC).", "rev-vdW-DF2 relaxation of a slab in VASP, with the learned potential PET-MAD choosing the steps, 8 runs (76 atoms): 573 to 1,310 s each on 16 vCPUs (AMD EPYC, Intel Xeon).", "rev-vdW-DF2 single point on a slab in VASP, with Bader's charges by critic2, 5 runs (76 atoms): 550 to 847 s each on 16 vCPUs (AMD EPYC, Intel Xeon).", "RPBE, BEEF-vdW and r²SCAN+rVV10 single points on a slab in VASP, 5 runs (76 atoms): 3,051 to 5,394 s each on 16 vCPUs (AMD EPYC, Intel Xeon).", "rev-vdW-DF2 test for spin in VASP, 5 runs (76 atoms): 903 to 4,117 s each on 16 vCPUs (AMD EPYC).", "rev-vdW-DF2 single point on a slab in VASP, with Bader's charges by critic2 (76 atoms): 535 s on 32 vCPUs (Intel Xeon)."]}